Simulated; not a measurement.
{"formula": "HfVMn2", "space_group": "Fm-3m", "property": "magnetocrystalline anisotropy and orbital moments", "method": {"name": "r²SCAN with spin–orbit coupling, by second variation with a local stand-in for r²SCAN's exchange–correlation kernel in the spins' response", "program": "dft", "known_error": "We haven't tested its orbital moments against measurements."}, "notes": ["In the calculated order, spins are opposed in all of the Mn–V pairs at 2.73 Å and in none of the Mn–Mn pairs at 3.15 Å. The real crystal's pattern can be another.", "Orbital moments are means over a site's atoms, within atomic spheres, in second variation, and positive where parallel to the atom's spin.", "The finest k-mesh has 729 points, with 47 empty bands and a smearing of 0.1 eV.", "The remaining notes are on the crystal's structure and ground state.", "r²SCAN can give a metal moments that are too large, or that the real one lacks, and can choose the wrong order.", "r²SCAN's large moments on Mn made several metals' volumes over 5% too large in our tests."], "values": {"anisotropy_constant_MJ_per_m3": null, "spin_magnetisation_T": 0.5, "orbital_moments_μB": {"spins along a": {"Hf": -0.022, "V": -0.035, "Mn": -0.014}}}, "structure": {"cell": {"a": 6.3}, "sites": [["Hf", "4a", 0, 0, 0], ["V", "4b", 0.5, 0.5, 0.5], ["Mn", "8c", 0.25, 0.25, 0.25]], "relaxed_in": "r²SCAN", "starting_structure": "a calculated one from the Alexandria database"}, "ground_state": {"method": "r²SCAN", "program": "dft", "energy_above_hull_meV_per_atom": 158, "magnetic_order": "ferrimagnetic"}, "notes_on_the_results": {"notes": ["Spin–orbit coupling is added to the collinear state by second variation. In r²SCAN the spin moments within atomic spheres are Hf −0.31, V −2.28, Mn 3.05 μB.", "The crystal and its order are cubic, so to second order in the coupling no direction is favoured. The fourth-order constant that is left isn't calculated. In a metal it is usually some hundredths of a MJ/m³, but can be much more where an atom has a large orbital moment."]}, "run_times": {"this_property": ["r²SCAN single point with force-theorem magnetic anisotropy (4 atoms, 9×9×9 k-mesh, spin-polarised): 23 s on 4 vCPUs (Intel Xeon)."]}}